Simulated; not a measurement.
{"formula": "C14H8Cl4K2O5", "space_group": "C2/c", "property": "spin–orbit splittings at the band edges", "method": {"name": "r²SCAN with spin–orbit coupling", "program": "dft", "known_error": "In our tests on 11 semiconductors with no atom heavier than tellurium, r²SCAN's split-off energies were typically 5% under the measured ones (in Carrier and Wei, arXiv:cond-mat/0403409), while its gaps are usually too narrow, and its spin splittings have had only one test against measurement (Sakano et al., arXiv:1205.3005)."}, "notes": ["The bands, and so the gap, were made self-consistent with spin–orbit coupling, with no atom moved.", "The crystal has an inversion, which with time reversal keeps every level twofold, so no band's spins are split.", "Coordinates of k are in the reciprocal axes of the conventional cell.", "The remaining notes are on the crystal's structure and ground state.", "The gap in r²SCAN+rVV10 is typically 20 to 30% too narrow, by our tests."], "structure": {"cell": {"a": 31.511, "b": 4.124, "c": 12.873, "beta": 94.52}, "sites": [["K", "8f", 0.0325, 0.2235, 0.3938], ["H", "8f", 0.0219, 0.3519, 0.7247], ["H", "8f", 0.1129, 0.057, 0.7583], ["H", "8f", 0.187, 0.2615, 0.7707], ["H", "8f", 0.2066, 0.2095, 0.9809], ["C", "8f", 0.071, 0.2874, 0.1127], ["C", "8f", 0.1168, 0.1814, 0.1124], ["C", "8f", 0.1336, -0.0001, 0.6976], ["C", "8f", 0.1439, 0.2496, 0.0346], ["C", "8f", 0.175, 0.1142, 0.7053], ["C", "8f", 0.186, 0.1466, 0.0412], ["C", "8f", 0.2009, 0.0373, 0.6265], ["O", "4e", 0, 0.792, 0.25], ["O", "8f", 0.0475, 0.2779, 0.029], ["O", "8f", 0.0591, 0.3701, 0.2002], ["Cl", "8f", 0.1273, 0.4753, 0.9243], ["Cl", "8f", 0.2469, 0.3258, 0.3651]], "relaxed_in": "r²SCAN+rVV10", "starting_structure": "a measured one from the Crystallography Open Database"}, "values": {"r²SCAN_gap_without_the_coupling_eV": 3.84, "r²SCAN_gap_with_the_coupling_eV": 3.84, "valence_top_at": "zone-boundary point k = (0.5, 0.5, 0)", "conduction_bottom_at": "Γ", "valence_spin_splitting_meV": 0, "valence_spin_splitting_coefficient_α_eV_Å": 0, "conduction_spin_splitting_meV": 0, "conduction_spin_splitting_coefficient_α_eV_Å": 0}, "ground_state": {"method": "r²SCAN+rVV10", "program": "dft", "energy_above_hull_meV_per_atom": 253, "magnetic_order": "none"}, "notes_on_the_results": {"notes": ["Without the coupling, neither edge is a threefold level that lies clear of the other bands, so no split-off energy is given."]}, "run_times": {"this_property": ["r²SCAN single point, 2 runs (66 atoms): 12 s (20 k-points) and 21 s (60 k-points) on 16 vCPUs (AMD EPYC).", "r²SCAN single point with band energies, 2 runs (66 atoms, 20 k-points): 26 s (bands at 33 k-points) and 32 s (bands at 39 k-points) on 16 vCPUs (AMD EPYC).", "r²SCAN+SOC single point with band energies (66 atoms, 20 k-points, with a search for the band edges over many further k-points): 52 s on 16 vCPUs (AMD EPYC).", "Together these used 38 vCPU-minutes."]}}